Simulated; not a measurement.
{"formula": "KYVCl6", "space_group": "P-31c", "property": "magnetocrystalline anisotropy and orbital moments", "method": {"name": "r²SCAN with spin–orbit coupling, in the projected form, by second variation", "program": "dft", "known_error": "On insulators with first-row d³ or high-spin d⁵ ions in our tests, it missed the measured anisotropy by up to 0.35 meV per magnetic atom. On eight of those in the DFT code, second variation missed by up to 0.13 meV, which was half of that crystal's measured value, and gave the wrong sign for one with a tiny anisotropy. r²SCAN has no unique form for spins that can tilt. On 60 random magnets with small cells, in the DFT code but with older PAW data and coarser k-meshes, the spin–orbit part in its multicollinear form, which we trust less, differed from the projected form's by a median of 21%, and had the other sign for 6. In the projected form, second variation came within 10% of self-consistent runs for 56 of the 58 of those that had both."}, "notes": ["These values belong to the calculated collinear order, which may well not be the real one, and another order would have others.", "The anisotropy is for 0 K, and includes the dipolar energy. We haven't tested the orbital moments against measurements.", "The remaining notes are on the crystal's structure and ground state.", "In our tests on five chlorides and bromides, the gap in r²SCAN with a U was up to 1.5 eV too narrow.", "r²SCAN+U+rVV10 can choose the wrong magnetic order, or give one to a crystal that really has none."], "caution": "Some of these results are doubtful; see the notes after them.", "structure": {"cell": {"a": 6.637, "c": 13.403}, "sites": [["K", "2b", 0, 0, 0], ["Y", "2c", "1/3", "2/3", 0.25], ["V", "2d", "2/3", "1/3", 0.25], ["Cl", "12i", 0.0155, 0.3733, 0.6407]], "relaxed_in": "r²SCAN+U+rVV10 (U = 1 eV on V)", "starting_structure": "a calculated one from the Alexandria database"}, "values": {"anisotropy_constant_MJ_per_m3": -0.0011, "anisotropy_energy_meV_per_magnetic_atom": -0.0018, "easy_plane_at_right_angles_to": "c", "direction_is_clear_of_the_known_error": false, "spin_magnetisation_T": 0.14, "orbital_moments_μB": {"spins along c": {"V": -0.024}, "spins along [1 −1 0]": {"V": -0.024}}}, "ground_state": {"method": "r²SCAN+U+rVV10", "program": "dft", "energy_above_hull_meV_per_atom": 27, "magnetic_order": "ferromagnetic", "kind_of_order_is_decided_in_this_method": false}, "notes_on_the_results": {"notes": ["Spin–orbit coupling is added to the collinear state by second variation. In r²SCAN the spin moments within atomic spheres are V 2.49 μB. This calculation leaves out the U, so its moments and gap differ from the ground state's. Without spin–orbit coupling, and on a rough k-mesh, the gap is about 2.7 eV.", "The spins come out lying in the plane at right angles to c. Along c they cost 0.0018 meV per magnetic atom more, so K = −0.0011 MJ/m³. K is less than semilocal functionals usually miss by in an insulator, so which direction is easier isn't settled.", "In meV per magnetic atom, the energy along [1 −1 0] less that along c is made of +0.0000 from spin–orbit coupling in second variation and −0.0019 from the dipolar fields between the atoms (without a sample's shape). Half the change in each element's spin–orbit energy is K +0.0000, Y −0.0014, V −0.0003, Cl +0.0018. That splits what two elements cause together equally between them, and would add up to the first part if second order were exact.", "Orbital moments are means over a site's atoms, projected on orthogonalised (Löwdin) atomic orbitals, in second variation, and positive where parallel to the atom's spin.", "The anisotropy field 2|K|/M would be 0.0211 T, but no field, magnetic hardness or energy product is given as a value, since K's sign isn't settled.", "The elements' parts nearly cancel, so second variation may be far off a self-consistent result.", "The dipolar part is summed over the spin density of the run without spin–orbit coupling. It leaves out each atom's field on itself, taking an atom to be all the points that lie nearest to it. With touching spheres as the atoms, it would be −0.0022 meV per magnetic atom, in place of −0.0019.", "In its projected form, r²SCAN sees the spin density only along the direction that is being tested, so a tilt of the spins away from that direction has no exchange field.", "By the DFT code's own check, second variation's spin–orbit part may be off even in sign, through terms of higher order in the coupling or too coarse a k-mesh.", "The finest k-mesh has 256 points, with a smearing of 0.05 eV. The directions are compared by their free energies at that smearing. The PAW data and the cutoff, of 429 eV, are the defaults of the DFT code.", "The remaining notes are on the crystal's structure and ground state.", "The magnetic order is undecided, since the lowest states are too close to rank with confidence."]}, "run_times": {"this_property": ["r²SCAN single point (18 atoms, 32 k-points, spin-polarised): 20 s on 4 vCPUs (Intel Xeon).", "NumPy and SciPy, dipolar sum over the spin density: 24 s on 4 vCPUs (Intel Xeon).", "r²SCAN single point with force-theorem magnetic anisotropy, continued from the converged state, 2 runs (18 atoms, 32 k-points, spin-polarised): 76 s and 2.5 min (256-point k-mesh for the non-self-consistent bands) on 4 vCPUs (Intel Xeon).", "Together these used 18 vCPU-minutes."]}}